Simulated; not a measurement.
{"formula": "NaOsO3", "space_group": "Pnma", "property": "Mössbauer parameters", "of": {"nucleus": "189Os"}, "method": {"name": "r²SCAN", "program": "dft", "known_error": "These runs use the DFT code's usual PAW data, as the ground state did."}, "notes": ["The parameters are for atoms at rest. Velocities are for the γ ray of 36.2 keV. The coupling is eQVzz, for the ground level's tabulated quadrupole moment Q of +860 mb (Stone, IAEA, INDC(NDS)-0833, 2021).", "The hyperfine field rests on the calculated magnetic order, leaves out its orbital and dipolar parts, which can be as large, and isn't given as a value. It has hardly been tested at this nucleus, and may be several times off.", "The isomer shift is against a source of ¹⁸⁹Ir, from the density at the nucleus by a straight line that is fitted to the measured shifts of 5 sites. So few sites, none of them in an alloy, make the known error itself unsure, and three of them are complex ions, which we calculated in salts of our own choice. We haven't compared this nucleus's calculated couplings with measured ones.", "Spin–orbit coupling is left out, which can move the gradients at and beside Os. In our tests it moved some heavy elements' by next to nothing, and Bi's in Bi₂Se₃ by over half.", "The gradients are those of the magnetic state, whose order, uneven filling of the orbitals or slight distortion can give a site a gradient or an asymmetry that the structure's symmetry forbids.", "The gradient at Os depends on how its open d shell is filled, which spin–orbit coupling, left out here, can change. In our tests on four salts of Fe with nearly degenerate d orbitals, the splittings were mostly 1.6 to 3 times too large.", "The remaining notes are on the crystal's structure and ground state.", "A real form can lie above another if it is made at high pressure or temperature. DFT can also misrank two forms, as r²SCAN puts rutile above anatase, and hcp Co above bcc.", "With spin–orbit coupling a gap in r²SCAN is usually too narrow, so it needn't be nearer the real one than the gap without.", "The magnetic orders were compared without spin–orbit coupling, which is strong on Os, and can change which is lowest.", "r²SCAN can choose the wrong magnetic order, or give one to a crystal that really has none."], "caution": "The crystal's structure or ground state is in some doubt; see the notes after the results.", "structure": {"cell": {"a": 5.376, "b": 7.562, "c": 5.314}, "sites": [["Na", "4c", 0.0387, 0.25, 0.491], ["Os", "4a", 0, 0, 0], ["O", "4c", 0.4869, 0.25, 0.5813], ["O", "8d", 0.2087, 0.5413, 0.7071]], "relaxed_in": "r²SCAN", "starting_structure": "a calculated one from the Materials Project"}, "values": {"sites": {"Os": {"isomer_shift_mm_per_s": 0.12, "quadrupole_coupling_mm_per_s": -0.86, "Vzz_1e21_V_per_m2": -1.21, "asymmetry": 0.8, "Vzz_axis": "at 35° to its shortest bond (to O)", "contact_hyperfine_field_T": null}}}, "ground_state": {"method": "r²SCAN", "program": "dft", "energy_above_hull_meV_per_atom": 7, "magnetic_order": "antiferromagnetic"}, "notes_on_the_results": {"notes": ["At Os the calculation gives a contact hyperfine field of size 99.7 T.", "By Löwdin's projections in the DFT code, Os's d orbitals hold 5.77 electrons, and dxy + dx²−y² − (dxz + dyz)/2 − dz² is 0.00, with z along the axis of Vzz. These counts move charge from anions to cations, so they compare only between sites with like neighbours, and to about 0.03 electron. A positive imbalance makes Vzz more positive, but uneven p orbitals, which aren't counted, often outweigh it.", "The remaining notes are on the crystal's structure and ground state.", "The crystal lies 7 meV per atom above another structure of this formula, one from our own calculations in space group P2_1/m.", "Without a U, the gap in r²SCAN of a compound with moments on an open d shell can be several times too narrow."]}, "run_times": {"this_property": ["r²SCAN single point with electric field gradients (20 atoms, 200 k-points, spin-polarised): 3.0 min on 4 vCPUs (Intel Xeon).", "r²SCAN single point (20 atoms, 200 k-points, spin-polarised): 30 s on 16 vCPUs (AMD EPYC).", "Together these used 20 vCPU-minutes."]}}